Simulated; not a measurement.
{"formula": "Li2Ca3N6", "space_group": "Pmma", "property": "relaxed structure and formation energy", "method": {"name": "r²SCAN", "program": "dft", "known_error": "On compounds other than oxides and halides in our tests, it missed measured formation enthalpies by 0.06 eV per atom and volumes by 1.6% on average. Its competing phases and elements may have used one too. Put on one zero, their energies agreed within 0.13 meV per atom in nine of ten, but about one magnetic run in fifty ended in another state."}, "notes": ["The hull is built from a list of measured and predicted phases of these elements, in the same method. Most of those were relaxed by a learned potential and then loosely by DFT, which in a few left the potential's cell as it was.", "The states at the Fermi level are averaged over about 0.1 eV.", "A label such as Li1 counts that element's sites, in the structure's order.", "The formation energy is relative to bcc Li, fcc Ca and N₂ molecules.", "The relaxed crystal is itself among the listed phases, one from the Materials Project."], "caution": "Some of these results are doubtful; see the notes after them.", "structure": {"cell": {"a": 4.778, "b": 14.042, "c": 8.1}, "sites": [["Li", "4g", 0, 0.167, 0], ["Li", "4h", 0, 0.3326, 0.5], ["Ca", "2e", 0.25, 0, 0.1801], ["Ca", "2f", 0.25, 0.5, 0.6811], ["Ca", "4k", 0.25, 0.1615, 0.6615], ["Ca", "4k", 0.25, 0.3407, 0.1583], ["N", "4k", 0.25, 0.0463, 0.8928], ["N", "4k", 0.25, 0.1738, 0.2328], ["N", "4k", 0.25, 0.2188, 0.3726], ["N", "4k", 0.25, 0.2805, 0.8738], ["N", "4k", 0.25, 0.3276, 0.7339], ["N", "4k", 0.25, 0.4539, 0.3926]], "relaxed_in": "r²SCAN", "before_relaxation": {"source": "a measured one from the Crystallography Open Database", "space_group": "Pmma", "cell": {"a": 4.775, "b": 13.979, "c": 8.072}, "sites": [["Li", "4g", 0, 0.153, 0], ["Li", "4h", 0, 0.346, 0.5], ["Ca", "2e", 0.25, 0, 0.1965], ["Ca", "2f", 0.25, 0.5, 0.6952], ["Ca", "4k", 0.25, 0.1446, 0.6642], ["Ca", "4k", 0.25, 0.3565, 0.151], ["N", "4k", 0.25, 0.0484, 0.91], ["N", "4k", 0.25, 0.1769, 0.2043], ["N", "4k", 0.25, 0.1973, 0.3667], ["N", "4k", 0.25, 0.286, 0.843], ["N", "4k", 0.25, 0.3344, 0.7002], ["N", "4k", 0.25, 0.4518, 0.41]]}}, "values": {"formation_energy_eV_per_atom": -0.562, "energy_above_hull_meV_per_atom": 74, "cohesive_energy_eV_per_atom": 4.03, "band_gap_eV": 0.0, "states_at_fermi_level_per_eV_per_atom": 0.26, "unenhanced_sommerfeld_coefficient_mJ_per_K2_per_mol_of_atoms": 0.61, "density_g_per_cm3": 2.67, "volume_Å3_per_atom": 12.35, "magnetic_order": "ferrimagnetic", "kind_of_order_is_decided_in_this_method": false, "net_moment_μB_per_formula_unit": 0.2, "dimensions_of_bonding": 3, "is_polar": false, "nearest_neighbours_Å": {"N–N": 1.3, "Li–N": 2.23, "Ca–N": 2.4}, "neighbours": {"Li1 and Li2": "6 N at 2.23 to 2.25 Å [LiN₆ octahedron, angles 82 to 95°]", "Ca1, Ca2, Ca3 and Ca4": "8 N at 2.40 to 2.55 Å", "N1, N2, N3, N4, N5 and N6": "1 N at 1.30 to 1.31 Å, 2 Li at 2.23 to 2.25 Å and 4 Ca at 2.40 to 2.55 Å"}, "shortest_distances_of_other_pairs_Å": {"Li–Li": 2.39, "Li–Ca": 2.98, "Ca–Ca": 3.5}, "lowest_mixture_of_other_formulas": [{"formula": "CaN2", "space_group": "I4/mmm", "share_of_atoms": 0.545, "formation_energy_eV_per_atom": -0.648, "structure_is_from": "the Materials Project"}, {"formula": "LiCaN", "space_group": "Pnma", "share_of_atoms": 0.273, "formation_energy_eV_per_atom": -0.776, "structure_is_from": "the Materials Project"}, {"formula": "LiN", "space_group": "Immm", "share_of_atoms": 0.182, "formation_energy_eV_per_atom": -0.388, "structure_is_from": "OQMD"}], "energy_above_that_mixture_meV_per_atom": 74}, "measured": ["The calculation began from the structure of COD 4121091 (doi:10.1021/ja408816t)."], "notes_on_the_results": {"notes": ["DFT reaches this structure both by itself and after a learned potential has taken the relaxation's first steps. No distortion of lower symmetry was looked for, except any that an order of spins or orbitals brings, so the crystal may be unstable against one.", "The crystal's structure is within 0.1 Å of space group P6_3/mcm.", "Through its 6 N, each Li shares faces with 2 Li and 6 Ca, and corners with 6 Ca. Through its 8 N, each Ca shares faces with 4 Li and 2 Ca, edges with 6 Ca, and corners with 4 Li and 4 Ca.", "No other structure of this formula was found to lie lower.", "The magnetic order is undecided, since the lowest states are too close to rank with confidence. DFT often gives a metal weak moments that the real one lacks, so this one's may not be real.", "In its magnetic order, a distortion shifts atoms by up to 0.02 Å, which is averaged out in the structure that is given."]}, "run_times": {"relaxation_and_ground_state": ["The learned potential PET-MAD, first guess at the structure, which DFT may not use (44 atoms): 19 s on 4 vCPUs (AMD EPYC).", "r²SCAN single point, 17 runs: from 11 s (44 atoms, 60 k-points, light settings) to 2.8 min (44 atoms, 60 k-points, spin-polarised, light settings) on 16 vCPUs, summing to 15 min.", "r²SCAN relaxation, 6 runs (44 atoms): from 44 s (30 k-points, spin-polarised, 7 steps) to 5.2 min (72 k-points, spin-polarised, 13 steps) on 16 vCPUs (AMD EPYC), summing to 15 min.", "r²SCAN single point with band energies (44 atoms, 162 k-points, bands at 104 k-points, spin-polarised): 5.1 min on 16 vCPUs (AMD EPYC).", "Together these used 9.3 vCPU-hours."]}}